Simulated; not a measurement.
{"formula": "LiYMo3O8", "space_group": "P3m1", "property": "effective masses", "method": {"name": "r²SCAN+U without spin–orbit coupling or phonons, as the bare bands' conductivity masses, averaged over each edge's carriers at 300 K", "program": "Our DFT code and BoltzTraP2 26.3.1"}, "notes": ["A carrier's mass is the harmonic mean over directions.", "The distance to the next band is the least at one k-point, among the states within 0.1 eV of the edge.", "The masses are averaged over magnetic domains.", "The moments are held in their order, which a real crystal may have lost at 300 K. Another order, even of nearly the same energy, can halve or double a heavy mass.", "These masses can depend strongly on the U, and with the same U two codes differed by a quarter in one of our tests. Real carriers in such a crystal may hop as small polarons, which are left out.", "The remaining notes are on the crystal's structure and ground state.", "In r²SCAN+U, our DFT code puts Mo₂O₃, of which our lists have no measured sample, 0.2 eV per Mo below a mixture of Mo and MoO₂, with the metal at its fitted energy. VASP, whose U acts on other orbitals, puts it 0.1 eV above. So the energy of a reaction in which trivalent Mo changes its valence is unsure by a few tenths of an eV per Mo, which can bear on the energy above the hull.", "The gap in r²SCAN+U may be too narrow, but a U on Mo or W can also open a gap in a crystal that is really a metal.", "r²SCAN+U can choose the wrong magnetic order, or give one to a crystal that really has none."], "caution": "Some of these results are doubtful; see the notes after them.", "values": {"electron_mass_mₑ": 6.7, "electron_masses_by_direction_mₑ": {"in the ab plane": 5.3, "along c": 13}, "electron_density_of_states_mass_mₑ": 6.0, "effective_density_of_conduction_states_at_300_K_per_cm3": 3.7e+20, "distance_to_the_next_conduction_band_of_its_spin_eV": 0.19, "hole_mass_mₑ": 5.8, "hole_masses_by_direction_mₑ": {"in the ab plane": 4.4, "along c": 17}, "hole_density_of_states_mass_mₑ": 6.5, "effective_density_of_valence_states_at_300_K_per_cm3": 4.2e+20, "distance_to_the_next_valence_band_of_its_spin_eV": 0.08}, "structure": {"cell": {"a": 6.094, "c": 4.976}, "sites": [["Li", "1a", 0, 0, 0], ["Y", "1b", "1/3", "2/3", 0.0587], ["Mo", "3d", 0.829, 0.171, 0.563], ["O", "1a", 0, 0, 0.3525], ["O", "1c", "2/3", "1/3", 0.7939], ["O", "3d", 0.1529, 0.8471, 0.7958], ["O", "3d", 0.5035, 0.4965, 0.3552]], "relaxed_in": "r²SCAN+U (U = 2.7 eV on Mo)", "starting_structure": "a calculated one from the Materials Project"}, "ground_state": {"method": "r²SCAN+U", "program": "our DFT code", "energy_above_hull_meV_per_atom": 83, "magnetic_order": "antiferromagnetic", "kind_of_order_is_decided_in_this_method": false}, "notes_on_the_results": {"notes": ["The magnetic cell is twice as large as the crystal's primitive cell. That folds the bands, so the next band can be the same one, brought from another wavevector.", "The remaining notes are on the crystal's structure and ground state.", "Started from a learned potential's guess instead, DFT relaxes the crystal into another form, with space group P3m1 and 11.54 Å³ per atom, which is 3 meV per atom lower.", "In its magnetic order, a distortion strains the crystal by up to 0.9% and shifts atoms by up to 0.06 Å, which is averaged out in the structure that is given.", "A U works against bonds between atoms of Mo or W, and favours moments in their place: in our tests with r²SCAN, it removed the pairs of MoO₂'s measured structure, and took the real La₂Mo₂O₇ from 9 to 67 meV per atom above the hull. Here such atoms have moments and lie near enough to bond, so those moments, the structure and any gap may be false, and the crystal may seem more stable than it is."], "on_the_method": {"known_error": "We have no test on magnets or on bands as narrow as its electrons' and holes', whose masses depend strongly on the functional and the U, and whose real carriers often hop as small polarons."}}, "run_times": {"this_property": ["Our DFT code, r²SCAN+U single point with band energies, 4 runs (26 atoms, 120 k-points, spin-polarised): from 64 s (bands at 82 k-points) to 2.2 min (bands at 320 k-points) on 16 vCPUs (AMD EPYC), summing to 7.2 min.", "BoltzTraP2, band interpolation and Boltzmann transport (26 atoms, 12 bands, 344 irreducible k-points): 4 s on 4 vCPUs (AMD EPYC).", "Together these used 1.9 vCPU-hours."]}}